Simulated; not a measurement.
{"title": "A matched pair for the selective deposition of Ru: Ru(tmm)(CO)₃, with benzotriazole as the inhibitor, on Ru(0001) and on SiOCH", "precursor": "Ru(tmm)(CO)₃ [tricarbonyl(trimethylenemethane)ruthenium]", "inhibitor": "benzotriazole", "series": ["Selective deposition: Ru(tmm)(CO)₃ [tricarbonyl(trimethylenemethane)ruthenium], after each inhibitor, on two surfaces. The first is bare Ru(0001), and the second is methylated amorphous SiO₂ (a model of SiOCH), with 2.8 Si–CH₃ and 1.4 OH per nm²"], "method": "Plane-wave PAW DFT, on periodic slabs. Learned potentials quenched any glass and proposed the poses and paths, and r²SCAN+rVV10 refined the lowest, so it gives the structures, bond lengths and charges. The other functionals' energies are single points on those structures, with hybrids only where the slab has a gap. A lower pose or path may exist, and only a few sorts of first reaction were searched. On a layer those were up to three sorts at what is left of the surface, and one attack on the inhibitor.", "known_errors": "Such calculations failed our test of whether they predict a measured selectivity. A kinetic rule, which we fixed beforehand, turned their energies into a call of growth on one surface, on the other, or with no selectivity. It was right for 22 of 50 published cases (44%), where always saying “no selectivity” is right for 25. Of the 25 selective cases it got 6 and had 3 backwards, and it called 9 of the other 25 selective. Where all the functionals agreed it was right for 19 of 38. On 24 further cases it got 11, as does that same guess. This tests the slabs, the energies and that rule together, and says nothing of any one energy's accuracy. The simpler comparisons of rates that are given here weren't tested themselves, and neither they nor the methods' agreement should be read as a forecast of whether or where a film grows. Each surface is one small, ideal patch, which is taken to stay as it is. A rate is that of the most reactive site that was found, however scarce, so a face with few such sites can seem as reactive as one with many. Steps, grain boundaries, dirt, later reactions, the precursor's decomposition in the gas and the growth of nuclei are left out, so a ratio of first steps' rates isn't a film's selectivity. This method's transition states missed our check against measurements: r²SCAN+rVV10 put 18 of 19, mostly of small molecules on silicon and metals, lower against the gas than experiments do, and was off by 0.38 eV on average (76% of their mean size, or 3.7 decades in a rate at 250 °C), and rev-vdW-DF2 by 0.30 eV (59%). A second check judged r²SCAN+rVV10's mean errors by pass marks that we fixed beforehand. Its measurements are mostly of small molecules, and its desorptions mostly of weakly bound ones, near 200 K. The 55 free-energy barriers to desorption from metals were 22% off, mostly too high, which passes, but is no better than guessing one value for all (rev-vdW-DF2 was 30% off, mostly too low, and misses). Without Au and Ag r²SCAN+rVV10's error is 32%, which would miss. The 31 on bare oxides and graphite were 18% off, which passes (rev-vdW-DF2 was 29% off, and misses). The 20 prefactors of desorption were 1.5 decades off, mostly too high, which only just passes, but is no better than guessing one value for all. The 16 free-energy barriers to a first reaction on metals were 26% off, mostly too low, which misses (rev-vdW-DF2 was 26% off, mostly too low, and misses). The 14 free-energy barriers to a layer's decomposition on metals were 51% off, mostly too high, which misses, and is no better than guessing one value for all (rev-vdW-DF2 was 50% off, and misses). The worst was four times too high, in a perfect layer that left its fragments no free site, and 3 more layers gave no value. The 10 chances that a precursor reacts at a collision were 4.2 decades off, too high in 8, which misses, and is no better than guessing one value for all (rev-vdW-DF2 was 4.0 decades off, too high in 8, and misses). About half of those references are our estimates from the dose that saturates a face, whereas the calculation is for its best site. The 12 chances that H₂ or CH₄ reacts at a collision with a metal were 1.6 decades off, too high in 12, which passes (rev-vdW-DF2 was 1.0 decades off, too high in 10, and passes). The 43 full layers' densities were 27% off, which misses. On metals the outcome was right for 42 of 43 molecules that react on heating, and 18 of 27 that leave whole, which misses. Another 5 of its slowest cases hadn't ended. No rate was checked for a precursor of Mo, Ru or Hf, on a native oxide, or for any precursor on a layer. The SiOCH slab may not be in its lowest form. ", "definitions": "Energies are electronic ones, in eV, with no zero-point term. A binding energy, a top and a reaction energy count from the surface and the molecule apart, and are negative where they lie lower. A reaction's top is its highest saddle, or what stands in for one, and its products may lie higher still. Its barrier is that top above the whole molecule's bound state, as it's given. No barrier was searched between that state and the gas or a path's start, so the desorption barrier is taken as the binding's size. A reaction's values are those of the site where its path was followed, and its product may lie lower at another. A table of the fastest reaction's rates takes each method's own fastest at each temperature. But on a layer each reaction's way in from the gas was followed too, and gives the top where it's the harder step. A star marks what is bound to the surface, and ·H a molecule or ligand that has taken up a hydrogen.", "rates": {"about": "Rates are by transition-state theory, from each named method's energies on r²SCAN+rVV10's structures, with a value for each temperature. The spread is the range of the methods' logarithms. rev-vdW-DF2 and optB88-vdW are close kin, so their agreement shows little. Gases are ideal, with their translation, rigid rotation, symmetry number and spin. Calculated vibrations are r²SCAN+rVV10's harmonic ones, of the whole molecule and of the surface's light atoms that it engages. A small imaginary one counts as real, and any under 50 cm⁻¹ is raised to that. Estimated vibrations come from a rule of ours, which turns a gas's rigid motions into soft vibrations and is fitted to calculated ones, so their prefactors are only typical ones. On 919 calculated states, most of them outside that fit, it misses the free energy's thermal part by 12% on average (about 13-fold in a rate at 280 °C), and by far more with bulky ligands, so it's shifted to match a like calculated state where there is one. For a bulky precursor that is bonded or reacting on an insulator's layer, that shift instead comes from fits of ours to how tightly its structure is held, made on about 4,000 calculated states. With each face left out in turn, they miss those states' thermal part by 5% on average (about threefold in a rate at 250 °C). They're less sure in the most crowded states, and at a top that is no saddle. On a conductor's layer the same fits are used, and are less sure, since they were made on insulators. They're corrected there by half of their mean miss on the clean face, for that precursor or else for others. Every site is taken to cover 0.2 nm², to match the calculated one, to ignore its neighbours and to trap each molecule that strikes it while it's empty. Desorption follows from that by detailed balance. “At once” marks a constant over kT/h, about 10¹³ s⁻¹, where this theory fails and no spread is given. A reaction's rate is how fast an unreacted site is converted for good, if that were its only reaction. A product can fall back until its by-product leaves, or until a further step uses it up, which is assumed to take a second. Only the time that a site spends unreacted is counted, so a rate can exceed that step's. A reaction with no barrier, whose product lies below the bound molecule, is taken straight from the gas, with no wait as that molecule, so its rate is an upper limit. An H atom that splits off an arriving molecule on a metal is assumed not to return. The rate includes the wait for a molecule, so it can't exceed the collisions, and methods that all reach that limit may still differ on the barrier. Tunnelling, other conformers and a weakly bound molecule's free gliding are left out, so the spread isn't the whole error. These are single steps on an ideal face, and not rates of growth.", "celsius": [150, 250, 350], "pressures_Pa": {"precursor": 10, "inhibitor": 100}}, "surfaces": {"Ru(0001)": {"is": "bare Ru(0001)", "work_function_eV": {"r²SCAN+rVV10": 5.15}}, "SiOCH": {"is": "methylated amorphous SiO₂ (a model of SiOCH), with 2.8 Si–CH₃ and 1.4 OH per nm²", "note": "This is one patch of 1.5 nm² of one glass, whose sites differ from each other and from other patches'. It has strained small rings, and hollows about 5 Å deep. Its methyls are all on top, where a real low-k film also has them inside, and often pores.", "slab's_band_edges_from_the_vacuum_eV": {"r²SCAN+rVV10": {"highest_filled": -7.73, "lowest_empty": -1.43}, "HSE06-D3(BJ)": {"highest_filled": -8.57, "lowest_empty": -1.24}}}}, "precursor_on_the_clean_surfaces": {"Ru(0001)": {"doubts": ["Some of these results are doubtful; see the notes after them."], "whole_molecule": {"held_by": "10 bonds between its C and the face's Ru, 3 bonds between its Ru and the face's Ru and 1 bond between its O and the face's Ru", "shortest_distances_Å": {"its C to the face's Ru": 2.0, "its Ru to the face's Ru": 2.66, "its O to the face's Ru": 2.19}, "its_most_stretched_bond": "Ru–C, by 61%", "bader_charge_of_the_bound_molecule_e": -1.39, "binding_energy_eV": {"r²SCAN+rVV10": -4.17, "rev-vdW-DF2": -3.54, "optB88-vdW": -3.2, "spread": "0.97 eV (23%)"}, "vibrations": "calculated", "desorption": {"log10_prefactor_per_second_at_250_C": 18.9, "log10_rate_constant_per_second": {"r²SCAN+rVV10": [-32.3, -22.5, -15.8], "rev-vdW-DF2": [-24.7, -16.3, -10.7], "optB88-vdW": [-20.7, -13.1, -8.0], "spread": [11.6, 9.4, 7.8]}}}, "fastest_reaction_by_r²SCAN+rVV10_at_250_C": {"equation": "Ru(tmm)(CO)₃ → C₇H₅O₃Ru* + H*, by C–H scission", "doubts": ["Its top is the highest structure on the lowest way through all that DFT's search calculated, and may be no true saddle.", "Some of these results are doubtful; see the notes after them."], "sort": "scission of one of its C–H bonds", "lengths_at_its_top_Å": {"C–H, parting": 1.57}, "bader_charge_of_the_gas's_atoms_at_its_end_e": -1.74, "reaction_energy_eV": {"r²SCAN+rVV10": -4.55, "rev-vdW-DF2": -3.88, "optB88-vdW": -3.49, "spread": "1.06 eV (23%)"}, "vibrations": "calculated", "log10_prefactor_per_second_at_250_C": 13.1, "notes_on_the_results": {"doubts": ["An approximate top stands in for its transition state, so its rate is rough."]}}, "other_reactions": [{"equation": "Ru(tmm)(CO)₃ → Ru(tmm)(CO)₂* + CO*", "doubts": ["Some of these results are doubtful; see the notes after them."], "r²SCAN+rVV10": {"reaction_energy_eV": -4.26}, "notes_on_the_results": {"doubts": ["At 250 °C its product mostly falls back.", "Its top has no imaginary vibration among the atoms that were moved, so it's very flat, or needs more of the face to move.", "Its reaction energy is that of a lower form of the product, to which no way was calculated."]}}], "notes_on_the_results": {"doubts": ["The bound molecule has a bond far longer than in the gas (Ru–C, by 61%), so it's only loosely called whole. Its binding, and the barriers that count from it, are those of a molecule that has already opened or partly come apart."]}}, "SiOCH": {"cell": "1.45 nm², 109 atoms before the gas, 1×1 k-points and 540 eV", "whole_molecule": {"held_by": "1 hydrogen bond between its O and the face's H", "shortest_distances_Å": {"its O to the face's H": 2.1}, "bader_charge_of_the_bound_molecule_e": 0.0, "binding_energy_eV": {"r²SCAN+rVV10": -0.62, "rev-vdW-DF2": -0.55, "optB88-vdW": -0.78, "HSE06-D3(BJ)": -0.7, "ωB97M-V": -0.64, "spread": "0.23 eV (37%)"}, "vibrations": "calculated", "desorption": {"log10_prefactor_per_second_at_250_C": 17.4, "log10_rate_constant_per_second": {"r²SCAN+rVV10": [11.4, 12.6, "at once"], "rev-vdW-DF2": [12.3, "at once", "at once"], "optB88-vdW": [9.5, 11.0, 12.0], "HSE06-D3(BJ)": [10.5, 11.8, 12.7], "ωB97M-V": [11.2, 12.4, "at once"], "spread": [2.8, null, null]}}}, "fastest_reaction_by_r²SCAN+rVV10_at_250_C": {"equation": "O–H* + Ru(tmm)(CO)₃ → O–Ru(CO)₃(tmm·H)*", "doubts": ["Some of these results are doubtful; see the notes after them."], "sort": "addition of the face's O–H to its tmm ligand and its Ru", "lengths_at_its_top_Å": {"O–H, parting": 0.99, "H–C, forming": 1.87, "Ru–O, forming": 2.7}, "bader_charge_of_the_gas's_atoms_at_its_end_e": 0.73, "reaction_energy_eV": {"r²SCAN+rVV10": -0.94, "rev-vdW-DF2": -0.77, "optB88-vdW": -1.09, "HSE06-D3(BJ)": -0.95, "ωB97M-V": -1.05, "spread": "0.32 eV (34%)"}, "vibrations": "calculated", "log10_prefactor_per_second_at_250_C": 13.0, "notes_on_the_results": {"doubts": ["By r²SCAN+rVV10 at 250 °C its product mostly falls back, so its rate rests on the assumed further step, and would be higher if that is quicker.", "Its saddle is very loose, or another motion's.", "Its reaction energy is that of a lower form of the product, to which no way was calculated."]}}, "other_reactions": [{"equation": "Ru(tmm)(CO)₃ → Ru(tmm)(CO)₂* + CO", "r²SCAN+rVV10": {"reaction_energy_with_the_by_product_in_the_gas_eV": 1.17}}]}}, "inhibitor_on_the_clean_surfaces": {"Ru(0001)": {"whole_molecule": {"held_by": "3 bonds between its N and the face's Ru and 6 bonds between its C and the face's Ru", "shortest_distances_Å": {"its N to the face's Ru": 2.11, "its C to the face's Ru": 2.19}, "its_most_stretched_bond": "N–N, by 10%", "bader_charge_of_the_bound_molecule_e": -0.93, "binding_energy_eV": {"r²SCAN+rVV10": -3.14, "rev-vdW-DF2": -2.73, "optB88-vdW": -2.46, "spread": "0.68 eV (22%)"}, "vibrations": "calculated", "desorption": {"log10_prefactor_per_second_at_250_C": 19.4, "log10_rate_constant_per_second": {"r²SCAN+rVV10": [-18.5, -11.2, -6.3], "rev-vdW-DF2": [-13.5, -7.2, -3.0], "optB88-vdW": [-10.3, -4.6, -0.8], "spread": [8.2, 6.6, 5.5]}}}, "fastest_reaction_by_r²SCAN+rVV10_at_250_C": {"equation": "benzotriazole → C₆H₅N₃*, with its ring open", "doubts": ["Some of these results are doubtful; see the notes after them."], "sort": "scission of its N–N bond", "lengths_at_its_top_Å": {"N–N, parting": 1.95}, "bader_charge_of_the_gas's_atoms_at_its_end_e": -1.55, "vibrations": "calculated", "log10_prefactor_per_second_at_250_C": 13.4, "notes_on_the_results": {"doubts": ["Its reaction energy is that of a lower form of the product, to which no way was calculated."]}}, "other_reactions": [{"equation": "benzotriazole → C₆H₄N₃* + H*, by N–H scission", "doubts": ["Some of these results are doubtful; see the notes after them."], "notes_on_the_results": {"doubts": ["Its reaction energy is that of a lower form of the product, to which no way was calculated."]}}, {"equation": "benzotriazole → C₆H₄N₃* + H*, by C–H scission"}]}, "SiOCH": {"cell": "1.45 nm², 109 atoms before the gas, 1×1 k-points and 540 eV", "whole_molecule": {"held_by": "1 hydrogen bond between its N and the face's H and 1 hydrogen bond between its H and the face's O", "shortest_distances_Å": {"its N to the face's H": 1.69, "its H to the face's O": 1.96}, "bader_charge_of_the_bound_molecule_e": 0.05, "binding_energy_eV": {"r²SCAN+rVV10": -0.94, "rev-vdW-DF2": -0.9, "optB88-vdW": -1.05, "HSE06-D3(BJ)": -1.02, "ωB97M-V": -0.94, "spread": "0.15 eV (16%)"}, "vibrations": "calculated", "desorption": {"log10_prefactor_per_second_at_250_C": 17.7, "log10_rate_constant_per_second": {"r²SCAN+rVV10": [7.6, 9.6, 10.9], "rev-vdW-DF2": [8.1, 9.9, 11.2], "optB88-vdW": [6.3, 8.5, 10.0], "HSE06-D3(BJ)": [6.7, 8.8, 10.2], "ωB97M-V": [7.7, 9.6, 10.9], "spread": [1.8, 1.4, 1.2]}}}, "fastest_reaction_by_r²SCAN+rVV10_at_250_C": {"equation": "OH* + benzotriazole → C₆H₄N₃* + H₂O", "sort": "condensation of its N–H with the face's O–H group", "lengths_at_its_top_Å": {"N–H, parting": 1.44, "Si–O, parting": 1.81, "H–O, forming": 1.08, "Si–N, forming": 1.95}, "reaction_energy_with_the_by_product_in_the_gas_eV": {"r²SCAN+rVV10": 0.33, "rev-vdW-DF2": 0.31, "optB88-vdW": 0.18, "HSE06-D3(BJ)": 0.25, "ωB97M-V": 0.31, "spread": "0.15 eV (45%)"}, "desorption_barrier_of_the_by_product_eV": {"r²SCAN+rVV10": 0.31, "rev-vdW-DF2": 0.25, "optB88-vdW": 0.3, "HSE06-D3(BJ)": 0.26, "ωB97M-V": 0.28, "spread": "0.06 eV (19%)"}, "vibrations": "calculated", "log10_prefactor_per_second_at_250_C": 11.6}, "other_reactions": [{"equation": "benzotriazole → C₆H₄N₃* + H*, by N–H scission, opening one of the face's Si–O bonds", "notes_on_the_results": {"doubts": ["At 250 °C its product mostly falls back."]}}]}}, "inhibitor_layers": {"Ru(0001)": {"form": "a layer of C₆H₅N₃ from benzotriazole, held by N–Ru and C–Ru bonds (benzotriazole → C₆H₅N₃*)", "molecules_in_the_cell": 3, "molecules_per_nm2": 1.9, "height_Å": 3.2, "bonds_to_the_face": {"C–Ru": {"for_each_molecule": 4.3, "mean_Å": 2.31}, "N–Ru": {"for_each_molecule": 6.0, "mean_Å": 2.07}}, "share_of_the_face_hidden_from_above": 0.8, "widest_opening_from_above_Å": 3.4, "widest_opening_with_one_missing_Å": 5.8, "energy_of_adding_the_first_eV": {"r²SCAN+rVV10": -4.78, "rev-vdW-DF2": -4.21, "optB88-vdW": -3.9, "spread": "0.88 eV (18%)"}}, "SiOCH": {"form": "a layer of C₆H₄N₃ from benzotriazole, held by N–Si bonds, in place of some of the face's OH (benzotriazole + OH* → C₆H₄N₃* + H₂O)", "doubts": ["Some of these results are doubtful; see the notes after them."], "molecules_in_the_cell": 1, "molecules_per_nm2": 0.7, "height_Å": 3.7, "bonds_to_the_face": {"N–Si": {"for_each_molecule": 1.0, "mean_Å": 1.77}}, "share_of_the_face_hidden_from_above": 0.22, "widest_opening_from_above_Å": 10.3, "face's_protons_left_in_the_cell": {"O–H": 1}, "energy_of_adding_the_first_eV": {"r²SCAN+rVV10": 0.33, "rev-vdW-DF2": 0.31, "optB88-vdW": 0.18, "HSE06-D3(BJ)": 0.25, "ωB97M-V": 0.31, "spread": "0.15 eV (45%)"}, "notes_on_the_results": {"doubts": ["By r²SCAN+rVV10 this form wouldn't be taken up in 100 s at 100 Pa and then stay for a second, between 100 and 300 °C, so the layer may not form.", "Molecules in another form might fill that.", "At 200 °C, with the inhibitor at 100 Pa and what it gives off at 0.1 Pa, this layer's free energy is about 0.2 eV a cell above that of the clean face, by r²SCAN+rVV10 and a lone molecule's thermal terms. So it would fill only with more of the inhibitor, or less of that gas."]}}}, "precursor_on_a_full_layer": {"Ru(0001)": {"cell": "1.57 nm², with 142 atoms in the slab and its layer, 2×2 k-points and a cutoff of 540 eV", "not_searched": ["No further reaction was searched, since in the learned potential the precursor reacts freely with the face itself."], "whole_molecule": {"held_by": "no bond or hydrogen bond, going by distances", "shortest_distances_Å": {"its H to the face's Ru": 2.43}, "height_of_its_Ru_above_the_undisturbed_layer's_highest_heavy_atom_Å": 1.7, "bader_charge_of_the_bound_molecule_e": -0.06, "binding_energy_eV": {"r²SCAN+rVV10": -0.83, "rev-vdW-DF2": -0.66, "optB88-vdW": -0.88, "spread": "0.22 eV (27%)"}, "vibrations": "estimated", "desorption": {"log10_prefactor_per_second_at_250_C": 17.6, "log10_rate_constant_per_second": {"r²SCAN+rVV10": [9.0, 10.7, 11.8], "rev-vdW-DF2": [11.0, 12.3, 13.1], "optB88-vdW": [8.4, 10.2, 11.3], "spread": [2.6, 2.1, 1.8]}}}, "other_reactions": [{"equation": "Ru(tmm)(CO)₃ → its products* (Ru–C parted)", "doubts": ["Some of these results are doubtful; see the notes after them."], "r²SCAN+rVV10": {"reaction_energy_eV": -2.46}, "notes_on_the_results": {"doubts": ["No barrier was found.", "That nothing hinders its way from the gas is the learned potential's finding alone.", "The search moved inhibitors by up to 1.8 Å across the face, and the energies include that. No barrier to those moves was calculated, so the layer may block more than this shows."]}}]}, "SiOCH": "It wasn't calculated, since this layer isn't shown to stay at any of these temperatures, by any of the methods."}, "precursor_on_a_layer_with_one_molecule_missing": {"Ru(0001)": {"cell": "1.57 nm², with 128 atoms in the slab and its layer, 2×2 k-points and a cutoff of 540 eV", "not_searched": ["No further reaction was searched, since in the learned potential the precursor reacts freely with the face itself."], "whole_molecule": {"held_by": "bonding of its C to the face's Ru, bonding of its Ru to the face's Ru and bonding of its O to the face's Ru", "shortest_distances_Å": {"its C to the face's Ru": 1.97}, "height_of_its_Ru_above_the_undisturbed_layer's_highest_heavy_atom_Å": 0.0, "bader_charge_of_the_bound_molecule_e": -1.41, "binding_energy_eV": {"r²SCAN+rVV10": -3.78, "rev-vdW-DF2": -3.09, "optB88-vdW": -2.83, "spread": "0.95 eV (25%)"}, "vibrations": "estimated", "desorption": {"log10_prefactor_per_second_at_250_C": 19.3, "log10_rate_constant_per_second": {"r²SCAN+rVV10": [-25.6, -17.0, -11.2], "rev-vdW-DF2": [-17.3, -10.3, -5.5], "optB88-vdW": [-14.2, -7.8, -3.4], "spread": [11.4, 9.2, 7.8]}}}, "fastest_reaction_by_r²SCAN+rVV10_at_250_C": {"equation": "Ru(tmm)(CO)₃ → Ru(tmm)(CO)₂* + CO*", "doubts": ["Some of these results are doubtful; see the notes after them."], "sort": "scission of its Ru–CO bond", "lengths_at_its_top_Å": {"Ru–C, parting": 2.87}, "reaction_energy_eV": {"r²SCAN+rVV10": -4.0, "rev-vdW-DF2": -3.35, "optB88-vdW": -3.1, "spread": "0.90 eV (22%)"}, "vibrations": "estimated", "notes_on_the_results": {"doubts": ["By r²SCAN+rVV10 at 250 °C its product mostly falls back, so its rate rests on the assumed further step, and would be higher if that is quicker, as when its parts move apart on the metal or one of them desorbs."]}}}, "SiOCH": "It wasn't calculated, since this layer isn't shown to stay at any of these temperatures, by any of the methods."}, "comparison": {"about": "These are calculated steps on ideal slabs, and no forecast of whether or where a film grows, even where the methods agree. A rule that we built on such steps called 22 of 50 published cases of selective deposition rightly (44%), where always saying “no selectivity” gets 25. What follows comes from the same states as the rates above. The precursor's uptake is how often an empty site gains it for at least a second. Where the bound molecule stays that long, every collision is assumed to count, less any that a calculated saddle before that state turns back. Otherwise it's the collisions times the chance of its likeliest reaction that leaves its central atom there. It has a range where a product can fall back or carry that atom off, or where the whole molecule, if it ignored its neighbours, would fill most sites but leaves within a second, as the further step that uses that state up takes a second or no time. Where r²SCAN+rVV10 has a by-product leave within that second, its calculated exit is the further step, and gives no range. By our own criterion the inhibitor stays where a lone molecule takes the layer's form within 100 s at 100 Pa, and then can't return to the gas within a second. A form that loses an H to a metal, or an acidic one to a bare metallic nitride's N or a metal's adsorbed O (whose hop to the metal is assumed), stays instead unless it's over 0.2 eV uphill in free energy, with that H adsorbed or gone as H₂ at 0.1 Pa, and always where we lack the H's energy. The layer is then taken to be complete, unless heat removes one of its molecules, or takes one over the top of a scission on a metal (other than a β hydrogen's), within a second, which may only thin it, and the precursor then has no rate. Nor has it where a form that wouldn't last crosses such a top, or loses one of two fragments other than H, sooner than it returns to the gas. Otherwise, where no form stays the surface is taken to be clean, though a few molecules may still break there, and where only another form does, whose layer wasn't calculated, the precursor has no rate. A layer is full by our own cut-off on what a further molecule gains, and a missing molecule's site is as it was before the inhibitor came. Further bonds, cross-links and reactions of a molecule's leftover ligands are left out, and only a few sorts of loss were searched. A form that has given off a by-product is assumed not to return, though on a hydroxylated oxide it might, by taking a neighbouring OH's proton.", "the_inhibitor's_fate": {"Ru(0001)": {"note": "These leave out its decomposition, which has no calculated rate.", "r²SCAN+rVV10": ["stays unless it decomposes", "stays unless it decomposes", "stays unless it decomposes"], "rev-vdW-DF2": ["stays unless it decomposes", "stays unless it decomposes", "stays unless it decomposes"], "optB88-vdW": ["stays unless it decomposes", "stays unless it decomposes", "stays unless it decomposes"]}, "SiOCH": {"r²SCAN+rVV10": ["reacts too slowly to stay", "reacts too slowly to stay", "reacts too slowly to stay"], "rev-vdW-DF2": ["reacts too slowly to stay", "reacts too slowly to stay", "reacts too slowly to stay"], "optB88-vdW": ["reacts too slowly to stay", "reacts too slowly to stay", "reacts too slowly to stay"], "HSE06-D3(BJ)": ["reacts too slowly to stay", "reacts too slowly to stay", "reacts too slowly to stay"], "ωB97M-V": ["reacts too slowly to stay", "reacts too slowly to stay", "reacts too slowly to stay"]}}, "log10_of_the_precursor's_uptake_on_Ru(0001)_over_that_on_SiOCH": {"without the inhibitor": {"r²SCAN+rVV10": [11.0, 10.3, "8.9 to 11.4"], "rev-vdW-DF2": [11.2, "9.9 to 11.8", "9.0 to 12.7"], "optB88-vdW": [8.2, "7.5 to 8.8", "7.0 to 10.2"], "spread": [3.0, 3.0, 2.5]}}, "at_250_C": {"the inhibitor": "By r²SCAN+rVV10, on Ru(0001) the inhibitor stays unless it decomposes, and on SiOCH it reacts too slowly to stay. On Ru(0001) one more molecule would still lower the free energy, by about 0.9 eV, so a real layer is probably denser, and may block better. On Ru(0001) no rate is given for the layer's loss by heat or H₂. The film's own surface is like Ru(0001), so in this model further doses of the inhibitor would fare on the film as they do there.", "without the inhibitor": "By r²SCAN+rVV10, on Ru(0001) the precursor binds by 4.2 eV and stays, and is assumed to be taken up at every collision, which is an upper limit, as any barrier on its way in is left out. On Ru(0001) its bound state already has a bond far longer than in the gas, and so is partly reacted. On SiOCH the precursor is taken up by reacting (O–H* + Ru(tmm)(CO)₃ → O–Ru(CO)₃(tmm·H)*), at about 10^-6 s⁻¹. On SiOCH that reaction may have an easier way than the one that is given, so the rate may be too low. Its calculated uptake is at least tenfold faster on Ru(0001) by all 3 methods."}}, "run_times": {"about": "Measured hours of all the calculations that this pair draws on, most of which other records share. A card is a GPU.", "programs": ["dft", "dft", "PET-MAD-S 1.6.0", "simple-dftd3 1.7"], "r²SCAN+rVV10": {"core_hours": 1024.52}, "rev-vdW-DF2": {"core_hours": 139.64}, "optB88-vdW": {"core_hours": 131.29}, "HSE06-D3(BJ)": {"core_hours": 2.09, "card_hours": 0.11}, "ωB97M-V": {"core_hours": 5.22, "card_hours": 0.23}, "searches, and other runs": {"core_hours": 381.5, "card_hours": 0.22}}}